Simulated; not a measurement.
{"formula": "Pt15Zn4Sn", "space_group": "P4/mmm", "property": "Mössbauer parameters", "of": {"nucleus": "119Sn"}, "method": {"name": "r²SCAN", "program": "dft", "known_error": "In our tests its isomer shifts missed 27 measured ones by 0.12 mm/s on average, and its splittings were typically a quarter off, and too large for tin(II)."}, "notes": ["The parameters are for atoms at rest. Velocities are for the γ ray of 23.87 keV. The splitting has the sign of eQVzz, for the excited level's tabulated quadrupole moment Q of −132 mb (Stone, IAEA, INDC(NDS)-0833, 2021).", "The isomer shift is against CaSnO₃ or SnO₂, from the density at the nucleus by a straight line that is fitted to the measured shifts of 27 sites. How well it ranks similar crystals hasn't been tested.", "Spin–orbit coupling is left out, which can move the gradients at and beside Pt and Sn. In our tests it moved some heavy elements' by next to nothing, and Bi's in Bi₂Se₃ by over half."], "structure": {"cell": {"a": 3.923, "c": 19.596}, "sites": [["Pt", "1a", 0, 0, 0], ["Pt", "2e", 0, 0.5, 0.5], ["Pt", "2g", 0, 0, 0.2045], ["Pt", "2g", 0, 0, 0.4014], ["Pt", "4i", 0, 0.5, 0.1063], ["Pt", "4i", 0, 0.5, 0.303], ["Zn", "2h", 0.5, 0.5, 0.2052], ["Zn", "2h", 0.5, 0.5, 0.4013], ["Sn", "1c", 0.5, 0.5, 0]], "relaxed_in": "r²SCAN", "starting_structure": "a calculated one from the Alexandria database"}, "values": {"sites": {"Sn": {"isomer_shift_mm_per_s": 1.47, "quadrupole_splitting_mm_per_s": -0.21, "Vzz_1e21_V_per_m2": 2.51, "asymmetry": 0, "Vzz_axis": "along c"}}}, "ground_state": {"method": "r²SCAN", "program": "dft", "energy_above_hull_meV_per_atom": 4, "magnetic_order": "none"}, "notes_on_the_results": {"notes": ["At Sn, a coarser mesh of k-points changes the quadrupole splitting by 0.02 mm/s.", "By Löwdin's projections, Sn's valence shell holds 1.47 s and 2.63 p electrons, of which the p orbital along the axis of Vzz holds 0.88 electrons, and the two across it 0.87 each on average. These counts move charge from anions to cations, so they compare only between sites with like neighbours, and to about 0.03 electron. In our tests an imbalance of under 0.2 electron followed the gradient poorly. In a few test crystals an s electron was worth about +3.6 mm/s of shift, and a p electron −0.4."]}, "run_times": {"this_property": ["r²SCAN single point with electric field gradients, 2 runs (20 atoms): 17 s (324 k-points) and 27 s (676 k-points) on 16 vCPUs (AMD EPYC).", "r²SCAN single point (20 atoms, 864 k-points): 43 s on 16 vCPUs (AMD EPYC).", "Together these used 23 vCPU-minutes."]}}